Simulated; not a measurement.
{"formula": "Zr2Ni2Al", "space_group": "P4/mbm", "property": "relaxed structure and formation energy", "method": {"name": "r²SCAN", "program": "dft", "known_error": "On alloys and other crystals with few anions or none in our tests, it missed measured formation enthalpies by 0.05 eV per atom and volumes by 1.5% on average. Its competing phases and elements may have used any of our builds. Put on one zero, their energies agreed within 0.13 meV per atom in nine of ten, but about one magnetic run in fifty ended in another state."}, "notes": ["A learned potential took the relaxation's first steps, and DFT finished it. No distortion of lower symmetry was looked for, except any that an order of spins or orbitals brings, so the crystal may be unstable against one.", "The hull is built from a list of measured and predicted phases of these elements, in the same method. Most of those were relaxed by a learned potential and then loosely by DFT, which in a few left the potential's cell as it was.", "In our tests the cohesive energies of 22 transition metals missed by 0.4 eV per atom on average, and a compound carries its elements' errors in proportion.", "The states at the Fermi level are averaged over about 0.1 eV.", "The formation energy is relative to ω-Zr (lower in r²SCAN than its usual form), ferromagnetic fcc Ni and fcc Al.", "Our list of phases has no other structure of this formula, so none was compared."], "values": {"formation_energy_eV_per_atom": -0.577, "energy_above_hull_meV_per_atom": 12, "cohesive_energy_eV_per_atom": 5.43, "band_gap_eV": 0.0, "states_at_fermi_level_per_eV_per_atom": 0.6, "unenhanced_sommerfeld_coefficient_mJ_per_K2_per_mol_of_atoms": 1.42, "density_g_per_cm3": 6.69, "volume_Å3_per_atom": 16.22, "magnetic_order": "none", "dimensions_of_bonding": 3, "is_polar": false, "nearest_neighbours_Å": {"Ni–Ni": 2.51, "Zr–Ni": 2.58, "Ni–Al": 2.76}, "neighbours": {"Zr": "6 Ni (2 at 2.58 and 4 at 2.69 Å), 4 Al at 3.07 Å and 2 Zr at 3.30 Å", "Ni": "1 Ni at 2.51 Å, 6 Zr (2 at 2.58 and 4 at 2.69 Å) and 2 Al at 2.76 Å", "Al": "4 Ni at 2.76 Å, 8 Zr at 3.07 Å and 2 Al at 3.30 Å"}, "lowest_mixture_of_other_formulas": [{"formula": "ZrNiAl", "space_group": "P-62m", "share_of_atoms": 0.6, "formation_energy_eV_per_atom": -0.677, "structure_is_from": "the Materials Project"}, {"formula": "ZrNi", "space_group": "Cmcm", "share_of_atoms": 0.4, "formation_energy_eV_per_atom": -0.456, "structure_is_from": "the Materials Project"}], "energy_above_that_mixture_meV_per_atom": 12}, "structure": {"cell": {"a": 7.005, "c": 3.304}, "sites": [["Zr", "4g", 0.1735, 0.6735, 0], ["Ni", "4h", 0.3735, 0.8735, 0.5], ["Al", "2b", 0, 0, 0.5]], "relaxed_in": "r²SCAN", "before_relaxation": {"source": "a calculated one from the Alexandria database", "space_group": "P4/mbm", "cell": {"a": 7.039, "c": 3.343}, "sites": [["Zr", "4g", 0.174, 0.674, 0], ["Ni", "4h", 0.3736, 0.8736, 0.5], ["Al", "2b", 0, 0, 0.5]]}}, "notes_on_the_results": {"notes": ["The relaxed crystal is itself among the listed phases, one built by analogy with a form of Zr₂Ni₂In.", "No lower state came from starting with parallel or opposed spins."]}, "run_times": {"relaxation_and_ground_state": ["The learned potential PET-OMat, first guess at the structure, which DFT may not use (10 atoms): 11 s on 4 vCPUs (AMD EPYC).", "r²SCAN single point, 10 runs: from 9 s (10 atoms, 192 k-points, light settings) to 25 s (20 atoms, 96 k-points, spin-polarised, light settings) on 4 vCPUs (AMD EPYC), summing to 2.8 min.", "r²SCAN single point (20 atoms, 96 k-points, spin-polarised, light settings): 8 s on 16 vCPUs (AMD EPYC).", "r²SCAN relaxation (10 atoms, 224 k-points, 4 steps): 16 s on 4 vCPUs (AMD EPYC).", "r²SCAN single point with band energies (10 atoms, 256 k-points, bands at 158 k-points): 11 s on 16 vCPUs (AMD EPYC).", "Together these used 18 vCPU-minutes."]}}